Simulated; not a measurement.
{"fragment": "Sc(Me-amd)3", "formula": "ScC12H27N6", "covered_by": "H*, 14 in the cell, or 6.9 a nm²", "abbreviations": {"Me-amd": "N,N'-dimethylacetamidinate, C4H9N2"}, "face": "Al₃Sc(111)", "about": "Part of a network of reactions for the thermal atomic layer deposition of Al3Sc on itself. The slab was cut from the crystal at rev-vdW-DF2's lattice (a = 4.094 Å), and is 7.3 Å thick, with its lowest 50% of atoms held and Al and Sc outermost. In rev-vdW-DF2 it had the lowest surface energy of 9 endings of 5 low-index faces that aren't polar, each in its smallest cell, at chemical potentials midway between those of the film's equilibria with its two neighbouring solids. In rev-vdW-DF2's tests of this slab with Cl, CO and an adatom, a finer k-mesh than the energies' moved an energy of adsorption by up to 0.03 eV (2.3%), a wider cell (where the site was the same) by 0.04 eV (2.8%), and more held layers by 0.11 eV (7.6%), where the percentages are of those energies' mean size.", "method": "Plane-wave PAW DFT in our DFT code. rev-vdW-DF2 made the structures and vibrations, from starts that learned potentials proposed, and r²SCAN+rVV10, optB88-vdW and RPBE are single points on those structures. optB88-vdW is close kin to rev-vdW-DF2, so their agreement shows little. RPBE has no dispersion, so it binds large fragments too weakly, to the slab and to each other. A star marks what is adsorbed. Energies are electronic, with no zero-point energy unless they say so. PET-MAD ran with D3 dispersion. The slab is Al84Sc28, with its lowest 56 atoms held, in a cell of 2.03 nm² by 30 Å, with a dipole correction. Its k-mesh is 2×2 shifted for structures and 2×2 shifted for energies, which are extrapolated from a Gaussian smearing of 0.2 eV. Each energy had a search for lower electronic states. rev-vdW-DF2's also tested for a magnet, and the other methods have spin only where it found one. In a bond or a structure the slab's atoms are marked (s) and the layer's (l), and z is from the slab's highest atom under the layer alone. Atoms count as bonded within 1.22 times the sum of their covalent radii plus 0.1 Å, and hollows of different stacking aren't told apart. Wavenumbers are with the slab held still, so by the reduced mass the stretch of a bond to one of its atoms is too low, by up to about half where that atom is much the lighter. The layer is held still too, so the stretch of a heavy atom's bond to one of its light atoms can be several times too low. The layer's copies are spectators, and whatever the equation names is added to them. Every structure has that same count, which stay whole on the slab but are arranged anew, and its energy is taken against the layer alone, as its own search arranged it, which needn't be the lowest way. What is added can squeeze the spectators into the rest of a small cell, which can cost more than on a wide face at this coverage. Only a metal atom that is added, bare or in a complex, may bond to spectators, and not if one of its ligands is their like. Any other bond to one counts as another species, and so as another step. Whether such a layer would form, or last at a process's temperature, isn't tested here.", "the_layer_alone_in_rev-vdW-DF2": {"copies_by_their_bonds": {"H to 2 Al and 1 Sc": 14}}, "known_errors": ["Against 9 binding energies of H, O and small molecules on Ru, Rh and Ir, derived from measurements, the mean absolute error was 0.33 eV (29% of the mean size) in rev-vdW-DF2, 0.49 (43%) in r²SCAN+rVV10, 0.33 (29%) in optB88-vdW and 0.29 (25%) in RPBE. In rev-vdW-DF2, all of them were too strong. RPBE's error is mostly that of NH₃ and two alkanes, which it binds too weakly or not at all. In rev-vdW-DF2, 7 differences between them of over 0.2 eV (0.61 on average) were 25% off, and 100% had the right sign. So rev-vdW-DF2 missed our pass mark (0.2 eV and 25%, with differences under 50% off and 85% right in sign). Trends between faces are barely tested. No measured case had a halogen, a precursor or a large ligand, or was on Mo or a compound.", "In all 26 whole reactions that were checked against tabulated enthalpies (of metal halides, carbonyls and RuO₄), all four methods put the way from the gaseous precursor to the film too far uphill, by a mean 1.6 to 1.9 eV a molecule (47% to 57% of the mean size). Their spread doesn't show this error, and how it's shared among the steps is unknown.", "That check is of clean faces. Among spectators only two values were checked, water's binding among O on Ru and CO's barrier to burning among O on Rh (with 0.44 of a layer, against the measured 0.5), and the mean absolute error was 0.18 eV (20% of the mean size) in rev-vdW-DF2, 0.33 (37%) in r²SCAN+rVV10, 0.18 (21%) in optB88-vdW and 0.27 (30%) in RPBE. These are too few for a pass.", "A lower arrangement may exist. A fragment that is no step's reactant has seldom had such a start.", "Of 161 random states and tops on covered faces, a search twice as long from another seed found one lower by over 0.1 eV for 29 (18%), by 1.12 eV at most, and only a higher one for 25. It found one for 1 of the 2 that had none.", "In 14 random cases with no spin in the narrower cells, VASP's r²SCAN+rVV10 gave the saddles' heights over their two ends within 0.008 eV of this program's on average (1.0% of their mean size), and 0.04 eV at worst."], "search": "The learned potential PET-MAD relaxed 56 starts, and then 32 changes to the lowest. The starts brought the free molecule down onto the layer or into a hole in it, or took its poses from the clean face, so a lower form may lie behind a barrier. Another learned potential relaxed the lowest again. DFT relaxed 6 of the proposed structures.", "reaction": "Sc(Me-amd)3(g) → Sc(Me-amd)3*", "its_energy_eV": {"covered": {"rev-vdW-DF2": -1.99, "r²SCAN+rVV10": -2.0, "optB88-vdW": -2.2, "RPBE": 1.09, "range": "3.29 eV, 181% of their mean size (0.21 eV without RPBE)", "signs": "differ, but only by RPBE's"}, "clean": {"rev-vdW-DF2": -2.61, "r²SCAN+rVV10": -2.73, "optB88-vdW": -2.78, "RPBE": 0.24}}, "rise_from_the_clean_face_eV": {"rev-vdW-DF2": 0.62, "r²SCAN+rVV10": 0.73, "optB88-vdW": 0.58, "RPBE": 0.85, "range": "0.27 eV, 39% of their mean size (0.15 eV without RPBE)", "signs": "agree"}, "entrance": "PET-MAD pressed the molecule through the layer onto the slab and lifted it off in several ways, and DFT relaxed only the highest point of the lowest one or two, with the height of its centre held and springs that keep its bonds from stretching far, which can raise it. A point whose layer then moved by over 0.8 Å is passed over, so the easiest way in may be lower. It lay 2.9 Å from the slab, and at -0.59 eV against the free molecule in rev-vdW-DF2. So no clear barrier over the gas was seen, but the potential may hide one further in.", "in_rev-vdW-DF2": {"bonded": "Sc to 3 Al; N to 1 Sc (×2); N to 1 Al (×2)", "bonded_on_the_clean_face": "Sc to 3 Al and 1 Sc; N to 1 Sc (×2); N to 1 Al", "bonds_to_the_slab_Å": {"Sc1–Al(s)": [2.83, 3.22, 3.22], "N21–Sc(s)": [2.51], "N27–Al(s)": [2.15], "N36–Sc(s)": [2.5], "N42–Al(s)": [2.16]}, "own_bonds_Å": {"Sc1–N6": 2.23, "C2–N6": 1.45, "Sc1–C7": 2.64, "N6–C7": 1.34, "C7–C8": 1.51, "Sc1–N12": 2.21, "C7–N12": 1.33, "N12–C13": 1.45, "Sc1–N21": 2.38, "C17–N21": 1.47, "Sc1–C22": 2.67, "N21–C22": 1.34, "C22–C23": 1.5, "Sc1–N27": 2.44, "C22–N27": 1.36, "N27–C28": 1.47, "Sc1–N36": 2.4, "C32–N36": 1.47, "Sc1–C37": 2.67, "N36–C37": 1.34, "C37–C38": 1.5, "Sc1–N42": 2.44, "C37–N42": 1.36, "N42–C43": 1.47}, "bader_charge_e": -0.53, "bader_charges_e": {"Sc1": 1.79, "C2": 0.37, "N6": -1.19, "C7": 0.99, "C8": 0.0, "N12": -1.19, "C13": 0.35, "C17": 0.32, "N21": -1.22, "C22": 0.94, "C23": 0.01, "N27": -1.33, "C28": 0.32, "C32": 0.32, "N36": -1.22, "C37": 0.94, "C38": 0.01, "N42": -1.32, "C43": 0.32}, "work_function_eV": {"the_layer_alone": 4.2, "with_it": 2.76}, "wavenumbers_cm-1": "38 44 56 59 65 69 72 76 83 90 98 99 117 120 135 143 156 161 165 174 182 187 199 204 234 237 245 253 262 278 286 292 308 311 322 325 330 336 346 355 405 424 508 514 527 530 540 554 556 558 564 782 783 785 933 935 947 996 997 1002 1018 1018 1050 1074 1075 1077 1085 1087 1087 1092 1096 1104 1122 1123 1128 1129 1131 1191 1331 1333 1340 1346 1349 1373 1375 1377 1392 1394 1398 1401 1405 1411 1415 1422 1426 1426 1431 1434 1437 1438 1439 1445 1446 1451 1452 1455 1460 1465 1475 1478 1522 2859 2868 2889 2900 2902 2903 2908 2911 2946 2948 2948 2959 2959 2964 2967 2996 3003 3007 3011 3013 3019 3020 3020 3023 3059 3060 3061", "to_the_nearest_spectators_Å": ["H15–H(l) 2.00", "H18–H(l) 2.28", "H34–H(l) 2.29"], "structure_Å": "Sc1 0.00 0.00 2.53; C2 -1.14 0.19 5.87; H3 -0.86 1.03 6.54; H4 -2.15 0.40 5.50; H5 -1.21 -0.71 6.51; N6 -0.24 0.03 4.75; C7 1.07 -0.22 4.94; C8 1.71 -0.36 6.30; H9 2.21 -1.33 6.38; H10 2.49 0.41 6.43; H11 0.99 -0.26 7.12; N12 1.77 -0.34 3.82; C13 3.19 -0.60 3.87; H14 3.42 -1.57 4.35; H15 3.59 -0.63 2.85; H16 3.75 0.18 4.42; C17 0.94 -3.23 3.25; H18 0.71 -4.30 3.14; H19 1.95 -3.06 2.84; H20 0.94 -2.97 4.32; N21 0.00 -2.38 2.49; C22 -1.26 -2.32 2.94; C23 -1.76 -3.23 4.02; H24 -1.52 -2.82 5.01; H25 -2.85 -3.37 3.97; H26 -1.28 -4.22 3.94; N27 -2.03 -1.34 2.41; C28 -3.32 -1.11 3.05; H29 -3.82 -0.26 2.57; H30 -3.22 -0.90 4.13; H31 -4.01 -1.97 2.93; C32 2.07 2.65 3.25; H33 1.98 2.40 4.32; H34 2.25 3.74 3.16; H35 2.94 2.14 2.84; N36 0.88 2.23 2.50; C37 -0.31 2.62 2.96; C38 -0.43 3.62 4.07; H39 0.37 4.37 4.00; H40 -0.34 3.12 5.05; H41 -1.40 4.14 4.04; N42 -1.39 2.00 2.42; C43 -2.68 2.26 3.06; H44 -2.99 3.32 2.96; H45 -2.66 2.00 4.13; H46 -3.45 1.67 2.56; Al(s) 0.78 -0.14 -0.19; Al(s) -2.05 -1.04 0.28; Al(s) -1.51 1.74 0.28; Sc(s) 0.22 -2.97 0.06; Sc(s) 1.31 2.69 0.08; H(l) 3.95 -0.76 0.89; H(l) 0.84 -4.76 0.91; H(l) 2.51 4.13 0.92"}, "notes": ["Sc(Me-amd)3* is bound differently on the clean face (Sc to 3 Al and 1 Sc; N to 1 Sc (×2); N to 1 Al), so the two faces' values are of unlike states."], "run_times": ["a search for a fragment's layers with the learned potential PET-MAD (160 atoms): 3,886 s on 16 vCPUs (AMD EPYC).", "anneals by molecular dynamics, and relaxations with a learned potential, and not DFT (126 atoms): 134 s on one shared H100.", "relaxations with a learned potential, and not DFT, 2 runs (126 to 172 atoms): 1 to 2 s each on one shared H100.", "rev-vdW-DF2 relaxation of a slab in our DFT code, 11 runs (126 to 172 atoms): 63 to 2,383 s each on 16 vCPUs (AMD EPYC, Intel Xeon).", "rev-vdW-DF2 single point on a slab in our DFT code, with a search for lower electronic states, 8 runs (126 to 172 atoms): 56 to 339 s each on 16 vCPUs (AMD EPYC, Intel Xeon).", "a search for a fragment's poses with the learned potential PET-MAD (158 atoms): 4,463 s on 16 vCPUs (AMD EPYC).", "a search for a fragment's poses among spectators with the learned potential PET-MAD (172 atoms): 2,567 s on 16 vCPUs (AMD EPYC).", "r²SCAN+rVV10 single point on a slab in our DFT code, with a search for lower electronic states, 4 runs (126 to 172 atoms): 146 to 245 s each on 16 vCPUs (AMD EPYC, Intel Xeon).", "optB88-vdW single point on a slab in our DFT code, with a search for lower electronic states, 4 runs (126 to 172 atoms): 63 to 180 s each on 16 vCPUs (AMD EPYC, Intel Xeon).", "RPBE single point on a slab in our DFT code, with a search for lower electronic states, 4 runs (126 to 172 atoms): 47 to 110 s each on 16 vCPUs (AMD EPYC, Intel Xeon).", "rev-vdW-DF2 force constants of an adsorbate by finite differences in our DFT code, 8 runs (172 atoms): 747 to 3,042 s each on 16 vCPUs (AMD EPYC, Intel Xeon).", "rev-vdW-DF2 relaxation with a molecule's height held in our DFT code, with the learned potential PET-MAD choosing the steps, 2 runs (172 atoms): 344 to 504 s each on 16 vCPUs (AMD EPYC)."]}